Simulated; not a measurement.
{"material": "Ga(010) on VSi₂(0001) (C40 structure)", "family": "metal films on silicides and a germanide", "design": {"metal": "Ga(010)", "substrate": "VSi2(0001)"}, "interface": "Ga(010) on VSi₂(0001) (C40 structure)", "metal_structure": "α-gallium", "model": "A clean film on a clean face, at 0 K. It is strained to a common cell with at least six of its atoms to a layer, and never to a smaller one or a multiple of that, even where the two lattices match, so it usually meets the face at many different sites. The work of adhesion is the work to part them, or twice the metal's surface energy if that is less. The contact angle follows from it by the Young–Dupré equation.", "method": "r²SCAN+rVV10 with PAW at 450 eV, in the DFT code. The learned potential PET-MAD searched for the face's reconstruction and the film's placing, and DFT relaxed the lowest that it found, with the ceramic's lower half held and the film's outer layers rigid. There is no dipole correction. Each material's crystal and surface energy, and an insulator's band edges, were calculated once beforehand, and aren't among this design's timed runs.", "check_against_measurements": {"summary": "No measurement of wetting was found for these crystals, so the values are unchecked. On insulating oxides and halides, the same method's changes were 0.73 J/m² off, against 0.84 for predicting none.", "properties": {}}, "known_limit": "The work to part is the strained film's, while the metal's surface energy is the unstrained one. The contact angle, the cap on the work of adhesion and any interface energy therefore mix the two, and may be biased where the strain changes the film's area by over 5%, as it does in this cell. The size of that bias wasn't calculated.", "caution": "Some of these results are doubtful; see the notes after them.", "work_of_adhesion_J_per_m2": 2.17, "work_to_part_J_per_m2": 2.17, "work_to_part_before_sides_relax_J_per_m2": 2.38, "work_to_part_by_PET_MAD_J_per_m2": 2.03, "given_back_as_sides_relax_J_per_m2": {"film": 0.17, "ceramic": 0.04}, "contact_angle_degrees": 50, "metal_surface_energy_J_per_m2": 1.32, "ceramic_surface_energy_mean_of_both_faces_J_per_m2": 2.53, "first_layer_above_highest_ceramic_atom_angstrom": 2.12, "first_layer_to_nearest_ceramic_atom": {"Ga–V": {"least_angstrom": 2.55, "mean_angstrom": 2.71, "film_atoms": 10, "film_atoms_near_the_least": 9, "near_means_within_angstrom": 0.35}, "Ga–Si": {"least_angstrom": 2.52, "mean_angstrom": 2.63, "film_atoms": 10, "film_atoms_near_the_least": 10, "near_means_within_angstrom": 0.35}}, "in_the_top_angstrom_of_a_cell_of_the_bare_face": "2 Si and 1 V", "area_angstrom2": 106.3, "film_principal_strains": [0.0464, 0.0137], "angle_as_laid_between_film_shortest_in_plane_bond_and_face_shortest_repeat_degrees": 25.6, "k_mesh": [6, 1, 1], "crystals": ["VSi₂ is indexed in P6422, with a = 4.522 Å, c = 6.320 Å, as DFT relaxed it. It started from the Crystallography Open Database's entry 1532198, which PET-MAD relaxed first.", "Ga is indexed in Cmce, with a = 4.461 Å, b = 7.564 Å, c = 4.491 Å, as DFT relaxed it."], "structure_relaxed_by_PET_MAD": {"cell_angstrom": [[-2.261, 3.916, 0.0], [-20.349, -11.748, 0.0], [0.0, 0.0, 32.862]], "elements": ["V", "V", "V", "V", "V", "V", "Si", "Si", "Si", "Si", "Si", "Si", "Si", "Si", "Si", "Si", "Si", "Si", "V", "V", "V", "V", "V", "V", "Si", "Si", "Si", "Si", "Si", "Si", "Si", "Si", "Si", "Si", "Si", "Si", "V", "V", "V", "V", "V", "V", "Si", "Si", "Si", "Si", "Si", "Si", "Si", "Si", "Si", "Si", "Si", "Si", "V", "V", "V", "V", "V", "V", "Si", "Si", "Si", "Si", "Si", "Si", "Si", "Si", "Si", "Si", "Si", "Si", "V", "V", "V", "V", "V", "V", "Si", "Si", "Si", "Si", "Si", "Si", "Si", "Si", "Si", "Si", "Si", "Si", "V", "V", "V", "V", "V", "V", "Si", "Si", "Si", "Si", "Si", "Si", "Si", "Si", "Si", "Si", "Si", "Si", "Ga", "Ga", "Ga", "Ga", "Ga", "Ga", "Ga", "Ga", "Ga", "Ga", "Ga", "Ga", "Ga", "Ga", "Ga", "Ga", "Ga", "Ga", "Ga", "Ga", "Ga", "Ga", "Ga", "Ga", "Ga", "Ga", "Ga", "Ga", "Ga", "Ga", "Ga", "Ga", "Ga", "Ga", "Ga", "Ga", "Ga", "Ga", "Ga", "Ga", "Ga", "Ga", "Ga", "Ga", "Ga", "Ga", "Ga", "Ga", "Ga", "Ga", "Ga", "Ga", "Ga", "Ga", "Ga", "Ga", "Ga", "Ga", "Ga", "Ga"], "positions_angstrom": [[-15.825, -7.831, 5.642], [-20.347, -7.831, 5.642], [-9.042, -3.915, 5.642], [-13.564, -3.915, 5.642], [-2.259, 0.001, 5.642], [-6.781, 0.001, 5.642], [-18.105, -6.503, 5.501], [-20.366, -10.419, 5.501], [-11.322, -2.587, 5.501], [-13.583, -6.503, 5.501], [-4.539, 1.33, 5.501], [-6.8, -2.587, 5.501], [-15.805, -5.244, 5.5], [-18.066, -9.16, 5.5], [-9.022, -1.327, 5.5], [-11.283, -5.244, 5.5], [-2.239, 2.589, 5.5], [-4.5, -1.327, 5.5], [-14.695, -5.874, 7.688], [-19.217, -5.874, 7.688], [-7.912, -1.958, 7.688], [-12.434, -1.958, 7.688], [-21.478, -9.79, 7.688], [-5.651, 1.959, 7.688], [-16.92, -4.554, 7.658], [-19.181, -8.47, 7.658], [-10.137, -0.638, 7.658], [-12.398, -4.554, 7.658], [-3.354, 3.278, 7.658], [-5.615, -0.638, 7.658], [-16.992, -7.194, 7.658], [-19.253, -11.11, 7.658], [-10.209, -3.278, 7.658], [-12.47, -7.194, 7.658], [-3.426, 0.638, 7.658], [-5.687, -3.278, 7.658], [-16.957, -5.874, 9.778], [-19.218, -9.79, 9.778], [-10.174, -1.958, 9.778], [-12.435, -5.874, 9.778], [-3.392, 1.958, 9.778], [-5.652, -1.958, 9.778], [-14.671, -7.194, 9.778], [-19.193, -7.194, 9.778], [-7.888, -3.278, 9.778], [-12.41, -3.278, 9.778], [-1.105, 0.638, 9.778], [-5.627, 0.638, 9.778], [-16.983, -8.47, 9.778], [-21.505, -8.47, 9.778], [-10.2, -4.554, 9.778], [-14.722, -4.554, 9.778], [-3.417, -0.638, 9.778], [-7.939, -0.638, 9.778], [-15.827, -7.835, 11.877], [-20.348, -7.836, 11.893], [-9.047, -3.917, 11.886], [-13.567, -3.916, 11.885], [-2.264, 0.004, 11.882], [-6.789, 0.004, 11.878], [-18.084, -6.56, 11.88], [-20.34, -10.478, 11.884], [-11.299, -2.645, 11.882], [-13.561, -6.558, 11.88], [-4.522, 1.28, 11.874], [-6.788, -2.637, 11.879], [-15.827, -5.194, 11.877], [-18.089, -9.11, 11.886], [-9.05, -1.273, 11.884], [-11.305, -5.193, 11.879], [-2.262, 2.642, 11.879], [-4.526, -1.272, 11.872], [-14.695, -5.872, 13.967], [-16.949, -9.796, 13.972], [-7.917, -1.954, 13.976], [-10.175, -5.882, 13.968], [-21.477, -9.791, 13.964], [-3.397, -1.954, 13.958], [-14.667, -8.462, 13.971], [-19.192, -8.484, 14.015], [-7.893, -4.551, 14.0], [-12.408, -4.574, 13.993], [-1.104, -0.637, 13.988], [-5.633, -0.644, 13.969], [-16.982, -7.211, 13.978], [-21.501, -7.186, 14.018], [-10.2, -3.286, 14.005], [-14.721, -3.268, 13.997], [-3.426, 0.655, 13.982], [-7.946, 0.648, 13.98], [-16.94, -5.876, 16.007], [-19.21, -9.793, 16.102], [-10.167, -1.964, 16.058], [-12.44, -5.872, 16.077], [-3.437, 1.972, 16.053], [-5.652, -1.953, 16.044], [-14.697, -7.191, 16.12], [-19.18, -7.179, 16.123], [-7.922, -3.288, 16.138], [-12.435, -3.26, 16.081], [-1.205, 0.658, 16.098], [-5.671, 0.632, 16.078], [-16.933, -8.472, 16.133], [-21.478, -8.512, 16.114], [-10.141, -4.574, 16.142], [-14.728, -4.563, 16.097], [-3.432, -0.625, 16.088], [-7.911, -0.62, 16.107], [-19.589, -8.442, 18.384], [-15.443, -5.833, 18.306], [-11.021, -3.272, 18.32], [-7.009, -1.699, 18.303], [-23.452, -10.868, 18.357], [-22.329, -7.239, 18.277], [-18.106, -5.767, 18.306], [-13.89, -3.262, 18.288], [-9.632, -0.97, 18.394], [-26.018, -9.829, 18.292], [-16.979, -7.7, 19.737], [-12.877, -5.235, 19.61], [-8.657, -3.11, 19.799], [-5.135, -0.41, 19.736], [-21.635, -9.471, 19.805], [-20.255, -6.256, 19.72], [-16.386, -3.77, 19.694], [-12.284, -1.443, 19.719], [-7.7, 0.574, 19.716], [-24.131, -8.529, 19.755], [-20.597, -6.678, 22.155], [-16.527, -4.328, 22.155], [-12.457, -1.978, 22.155], [-8.388, 0.372, 22.155], [-24.666, -9.027, 22.155], [-20.809, -9.411, 22.155], [-16.739, -7.061, 22.155], [-12.67, -4.712, 22.155], [-8.6, -2.362, 22.155], [-24.879, -11.761, 22.155], [-18.562, -5.503, 23.58], [-14.492, -3.153, 23.58], [-10.422, -0.803, 23.58], [-6.353, 1.546, 23.58], [-22.632, -7.852, 23.58], [-18.774, -8.236, 23.58], [-14.704, -5.886, 23.58], [-10.635, -3.537, 23.58], [-6.565, -1.187, 23.58], [-22.844, -10.586, 23.58], [-19.466, -8.636, 25.937], [-15.396, -6.286, 25.937], [-11.327, -3.936, 25.937], [-7.257, -1.587, 25.937], [-23.536, -10.985, 25.937], [-21.94, -7.453, 25.937], [-17.87, -5.103, 25.937], [-13.8, -2.754, 25.937], [-9.73, -0.404, 25.937], [-26.009, -9.802, 25.937], [-17.431, -7.461, 27.362], [-13.362, -5.111, 27.362], [-9.292, -2.761, 27.362], [-5.222, -0.412, 27.362], [-21.501, -9.81, 27.362], [-19.905, -6.278, 27.362], [-15.835, -3.928, 27.362], [-11.765, -1.579, 27.362], [-7.696, 0.771, 27.362], [-23.974, -8.628, 27.362]]}, "structure_relaxed_by_DFT": {"cell_angstrom": [[-2.261, 3.916, 0.0], [-20.349, -11.748, 0.0], [0.0, 0.0, 32.862]], "elements": ["V", "V", "V", "V", "V", "V", "Si", "Si", "Si", "Si", "Si", "Si", "Si", "Si", "Si", "Si", "Si", "Si", "V", "V", "V", "V", "V", "V", "Si", "Si", "Si", "Si", "Si", "Si", "Si", "Si", "Si", "Si", "Si", "Si", "V", "V", "V", "V", "V", "V", "Si", "Si", "Si", "Si", "Si", "Si", "Si", "Si", "Si", "Si", "Si", "Si", "V", "V", "V", "V", "V", "V", "Si", "Si", "Si", "Si", "Si", "Si", "Si", "Si", "Si", "Si", "Si", "Si", "V", "V", "V", "V", "V", "V", "Si", "Si", "Si", "Si", "Si", "Si", "Si", "Si", "Si", "Si", "Si", "Si", "V", "V", "V", "V", "V", "V", "Si", "Si", "Si", "Si", "Si", "Si", "Si", "Si", "Si", "Si", "Si", "Si", "Ga", "Ga", "Ga", "Ga", "Ga", "Ga", "Ga", "Ga", "Ga", "Ga", "Ga", "Ga", "Ga", "Ga", "Ga", "Ga", "Ga", "Ga", "Ga", "Ga", "Ga", "Ga", "Ga", "Ga", "Ga", "Ga", "Ga", "Ga", "Ga", "Ga", "Ga", "Ga", "Ga", "Ga", "Ga", "Ga", "Ga", "Ga", "Ga", "Ga", "Ga", "Ga", "Ga", "Ga", "Ga", "Ga", "Ga", "Ga", "Ga", "Ga", "Ga", "Ga", "Ga", "Ga", "Ga", "Ga", "Ga", "Ga", "Ga", "Ga"], "positions_angstrom": [[-15.825, -7.831, 5.642], [-20.347, -7.831, 5.642], [-9.042, -3.915, 5.642], [-13.564, -3.915, 5.642], [-2.259, 0.001, 5.642], [-6.781, 0.001, 5.642], [-18.105, -6.503, 5.501], [-20.366, -10.419, 5.501], [-11.322, -2.587, 5.501], [-13.583, -6.503, 5.501], [-4.539, 1.33, 5.501], [-6.8, -2.587, 5.501], [-15.805, -5.244, 5.5], [-18.066, -9.16, 5.5], [-9.022, -1.327, 5.5], [-11.283, -5.244, 5.5], [-2.239, 2.589, 5.5], [-4.5, -1.327, 5.5], [-14.695, -5.874, 7.688], [-19.217, -5.874, 7.688], [-7.912, -1.958, 7.688], [-12.434, -1.958, 7.688], [-21.478, -9.79, 7.688], [-5.651, 1.959, 7.688], [-16.92, -4.554, 7.658], [-19.181, -8.47, 7.658], [-10.137, -0.638, 7.658], [-12.398, -4.554, 7.658], [-3.354, 3.278, 7.658], [-5.615, -0.638, 7.658], [-16.992, -7.194, 7.658], [-19.253, -11.11, 7.658], [-10.209, -3.278, 7.658], [-12.47, -7.194, 7.658], [-3.426, 0.638, 7.658], [-5.687, -3.278, 7.658], [-16.957, -5.874, 9.778], [-19.218, -9.79, 9.778], [-10.174, -1.958, 9.778], [-12.435, -5.874, 9.778], [-3.392, 1.958, 9.778], [-5.652, -1.958, 9.778], [-14.671, -7.194, 9.778], [-19.193, -7.194, 9.778], [-7.888, -3.278, 9.778], [-12.41, -3.278, 9.778], [-1.105, 0.638, 9.778], [-5.627, 0.638, 9.778], [-16.983, -8.47, 9.778], [-21.505, -8.47, 9.778], [-10.2, -4.554, 9.778], [-14.722, -4.554, 9.778], [-3.417, -0.638, 9.778], [-7.939, -0.638, 9.778], [-15.821, -7.838, 11.878], [-20.342, -7.84, 11.902], [-9.044, -3.915, 11.891], [-13.564, -3.915, 11.892], [-2.259, 0.005, 11.886], [-6.786, 0.009, 11.88], [-18.081, -6.563, 11.887], [-20.334, -10.481, 11.896], [-11.296, -2.642, 11.895], [-13.558, -6.558, 11.891], [-4.52, 1.284, 11.886], [-6.786, -2.633, 11.889], [-15.823, -5.195, 11.887], [-18.088, -9.114, 11.898], [-9.05, -1.271, 11.895], [-11.307, -5.19, 11.888], [-2.259, 2.64, 11.888], [-4.525, -1.269, 11.885], [-14.692, -5.874, 13.985], [-16.933, -9.796, 13.985], [-7.913, -1.939, 13.998], [-10.17, -5.875, 13.983], [-21.46, -9.788, 13.982], [-3.39, -1.944, 13.979], [-14.667, -8.465, 13.984], [-19.174, -8.483, 14.036], [-7.883, -4.539, 14.015], [-12.399, -4.562, 14.015], [-1.084, -0.618, 14.005], [-5.631, -0.628, 13.984], [-16.972, -7.208, 13.986], [-21.495, -7.193, 14.043], [-10.197, -3.285, 14.025], [-14.715, -3.262, 14.014], [-3.414, 0.667, 13.993], [-7.944, 0.655, 13.992], [-16.926, -5.888, 16.017], [-19.175, -9.805, 16.133], [-10.16, -1.954, 16.067], [-12.447, -5.857, 16.112], [-3.436, 2.0, 16.08], [-5.648, -1.942, 16.054], [-14.697, -7.182, 16.145], [-19.14, -7.166, 16.161], [-7.924, -3.264, 16.169], [-12.416, -3.227, 16.11], [-1.242, 0.687, 16.137], [-5.68, 0.654, 16.102], [-16.91, -8.489, 16.139], [-21.442, -8.54, 16.143], [-10.106, -4.582, 16.181], [-14.759, -4.576, 16.11], [-3.442, -0.616, 16.106], [-7.921, -0.61, 16.144], [-19.836, -8.503, 18.342], [-15.367, -5.844, 18.289], [-10.99, -3.392, 18.301], [-7.009, -1.676, 18.277], [-23.606, -10.878, 18.382], [-22.392, -7.384, 18.176], [-18.097, -5.83, 18.295], [-13.811, -3.44, 18.233], [-9.57, -1.162, 18.423], [-26.074, -9.762, 18.265], [-16.906, -7.739, 19.698], [-12.719, -5.374, 19.584], [-8.403, -3.25, 19.821], [-5.228, -0.369, 19.722], [-21.757, -9.599, 19.818], [-20.306, -6.247, 19.629], [-16.379, -3.79, 19.659], [-12.217, -1.453, 19.684], [-7.741, 0.619, 19.664], [-24.156, -8.472, 19.727], [-20.605, -6.679, 22.114], [-16.536, -4.329, 22.114], [-12.466, -1.98, 22.114], [-8.396, 0.37, 22.114], [-24.675, -9.029, 22.114], [-20.818, -9.412, 22.114], [-16.748, -7.063, 22.114], [-12.678, -4.713, 22.114], [-8.608, -2.363, 22.114], [-24.888, -11.762, 22.114], [-18.57, -5.504, 23.539], [-14.501, -3.154, 23.539], [-10.431, -0.805, 23.539], [-6.361, 1.545, 23.539], [-22.64, -7.854, 23.539], [-18.783, -8.238, 23.539], [-14.713, -5.888, 23.539], [-10.643, -3.538, 23.539], [-6.574, -1.189, 23.539], [-22.853, -10.587, 23.539], [-19.475, -8.637, 25.896], [-15.405, -6.287, 25.896], [-11.335, -3.938, 25.896], [-7.266, -1.588, 25.896], [-23.545, -10.987, 25.896], [-21.948, -7.454, 25.896], [-17.878, -5.105, 25.896], [-13.809, -2.755, 25.896], [-9.739, -0.405, 25.896], [-26.018, -9.804, 25.896], [-17.44, -7.462, 27.32], [-13.37, -5.113, 27.32], [-9.3, -2.763, 27.32], [-5.231, -0.413, 27.32], [-21.51, -9.812, 27.32], [-19.913, -6.28, 27.32], [-15.844, -3.93, 27.32], [-11.774, -1.58, 27.32], [-7.704, 0.77, 27.32], [-23.983, -8.629, 27.32]]}, "notes_on_the_results": {"warnings": ["The first layer's atoms have moved sideways against one another by 0.5 Å in rms, so that layer has turned or rearranged under the rest of the film, and the results are for that structure. In PET-MAD this placing takes 2.03 J/m² to part, against a median of 2.01 for all 16.", "Ga(010) is a costly face of α-Ga (1.32 J/m², against 0.75 for (100) by the same method), so it overstates how strongly gallium can hold."]}, "run_times": ["search of a film's placings with PET-MAD (168 atoms): 148 s on 16 vCPUs (Intel Xeon).", "r²SCAN+rVV10 relaxation of a slab, 5 runs (60 to 168 atoms): 59 to 746 s each on 16 vCPUs (AMD EPYC)."]}